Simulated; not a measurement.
{"formula": "Pu(HPO3)2", "space_group": "P-3m1", "property": "relaxed structure and formation energy", "method": {"name": "r²SCAN+rVV10", "program": "dft", "known_error": "On compounds of Pa to Cm in our tests, with or without rVV10, it missed over 50 measured formation enthalpies by 0.07 to 0.08 eV per atom and 147 volumes by 2.2% on average."}, "notes": ["A learned potential took the relaxation's first steps, and DFT finished it. No distortion of lower symmetry was looked for, except any that an order of spins or orbitals brings, so the crystal may be unstable against one.", "The values with spin–orbit coupling rest on a further run, with no atom moved and the spins started along c. All the others leave it out. With Pa to Cm we haven't tested the coupling's effect on the formation energy against measurement, and it can differ much between functionals and between programs.", "The hull is built from a list of measured and predicted phases of these elements, in the same method. Most of those were relaxed by a learned potential and then loosely by DFT, which in a few left the potential's cell as it was.", "In our tests the cohesive energies of Th to Cm missed by up to 1 eV per atom.", "The density takes Pu's mass number as 244.", "Our list of phases has no other structure of this formula, so none was compared.", "A partly filled 5f shell has several states in r²SCAN, and a calculation can end in one that is up to 0.1 eV per atom above the lowest, with another gap and another ranking of the magnetic orders.", "The moments on plutonium are the spins alone, without the orbital moment, which opposes the spin and is usually as large or larger. The real moments on plutonium, and their order, may be quite different, or they may vanish.", "Plutonium has no stable isotope, so this crystal is radioactive.", "Its gap is called direct or indirect in the zone of the magnetic cell, which is twice as large as the crystal's primitive cell and folds its bands. r²SCAN puts the filled 5f levels of plutonium too high and the empty ones too low, so the real gap may be much wider than r²SCAN's, as it was by 1.5 to 2 eV in our tests of three dioxides.", "With spin–orbit coupling a gap in r²SCAN+rVV10 is usually too narrow, so it needn't be nearer the real one than the gap without.", "r²SCAN+rVV10 can choose the wrong magnetic order, or give one to a crystal that really has none."], "caution": "Some of these results are doubtful; see the notes after them.", "values": {"formation_energy_eV_per_atom": -2.223, "energy_above_hull_meV_per_atom": 88, "cohesive_energy_eV_per_atom": 5.18, "band_gap_eV": 1.6, "gap_is_direct": true, "least_direct_gap_eV": 1.6, "density_g_per_cm3": 4.55, "volume_Å3_per_atom": 13.39, "magnetic_order": "antiferromagnetic", "kind_of_order_is_decided_in_this_method": false, "net_moment_μB_per_formula_unit": 0.0, "formation_energy_with_spin_orbit_eV_per_atom": -2.237, "band_gap_with_spin_orbit_eV": 1.37, "dimensions_of_bonding": 2, "is_polar": false, "nearest_neighbours_Å": {"H–P": 1.4, "P–O": 1.52, "Pu–O": 2.22}, "neighbours": {"Pu": "6 O at 2.22 Å [PuO₆ octahedron]", "H": "1 P at 1.40 Å", "P": "1 H at 1.40 Å and 3 O at 1.52 Å", "O": "1 P at 1.52 Å and 1 Pu at 2.22 Å"}, "lowest_mixture_of_other_formulas": [{"formula": "PuPO4", "space_group": "P2_1/c", "share_of_atoms": 0.545, "formation_energy_eV_per_atom": -3.139, "structure_is_from": "the Materials Project"}, {"formula": "(H3PO4)2·H2O", "space_group": "P2_1/c", "share_of_atoms": 0.384, "formation_energy_eV_per_atom": -1.559, "structure_is_from": "the Materials Project"}, {"formula": "P15H", "space_group": "P-1", "share_of_atoms": 0.048, "formation_energy_eV_per_atom": -0.005, "structure_is_by_analogy": true}, {"formula": "PH3", "space_group": "Pnma", "share_of_atoms": 0.023, "formation_energy_eV_per_atom": -0.027, "structure_is_from": "our own calculations"}], "energy_above_that_mixture_meV_per_atom": 88}, "structure": {"cell": {"a": 5.716, "c": 5.206}, "sites": [["Pu", "1a", 0, 0, 0], ["H", "2d", "1/3", "2/3", 0.5894], ["P", "2d", "1/3", "2/3", 0.321], ["O", "6i", 0.1859, 0.8141, 0.2368]], "relaxed_in": "r²SCAN+rVV10", "before_relaxation": {"source": "a calculated one, made by putting other elements into a structure from the Materials Project or the Crystallography Open Database and relaxing it with the learned potential PET-OMat", "space_group": "P-3m1", "cell": {"a": 5.706, "c": 6.235}, "sites": [["Pu", "1a", 0, 0, 0], ["H", "2d", "1/3", "2/3", 0.4994], ["P", "2d", "1/3", "2/3", 0.2738], ["O", "6i", 0.1842, 0.8158, 0.2035]]}}, "notes_on_the_results": {"notes": ["The crystal's relaxation moved far from the starting structure.", "Through its 6 O, Pu shares corners with 6 P. Through its 1 H and 3 O, P shares corners with 3 Pu.", "The strongest bonds, judged by their lengths, form layers, and the shortest contact between those is H–O at 3.00 Å. Between atoms other than H it is O–O at 3.30 Å.", "The formation energy is relative to distorted δ-Pu (not its usual form, antiferromagnetic in r²SCAN+rVV10, unlike the real metal), H₂ molecules, black P (measured enthalpies usually start from red P or else from white P, which lies higher) and O₂ molecules.", "The magnetic order is undecided, since the lowest states are too close to rank with confidence.", "The gap depends on the order: in r²SCAN+rVV10 and on the same k-points, another state, with a net moment of 4.0 μB per formula unit, has a gap that is 0.30 eV narrower.", "In its magnetic order, a distortion strains the crystal by up to 1.6% and shifts atoms by up to 0.08 Å, which is averaged out in the structure that is given."]}, "run_times": {"relaxation_and_ground_state": ["r²SCAN+rVV10 single point, 9 runs (spin-polarised): from 12 s (11 atoms, 48 k-points, light settings) to 50 s (11 atoms, 4×4×4 k-mesh) on 4 vCPUs (AMD EPYC), summing to 4.9 min.", "r²SCAN+rVV10 single point, 3 runs (22 atoms, spin-polarised, light settings): from 22 s (75 k-points) to 41 s (72 k-points) on 16 vCPUs, summing to 1.7 min.", "r²SCAN+rVV10 relaxation, 8 runs (spin-polarised): from 17 s (11 atoms, 80 k-points, 2 steps) to 4.6 min (22 atoms, 36 k-points, 24 steps) on 16 vCPUs (AMD EPYC), summing to 11 min.", "r²SCAN+rVV10 single point with band energies, 3 runs (22 atoms, spin-polarised): from 35 s (24 k-points, bands at 14 k-points) to 86 s (144 k-points, bands at 85 k-points) on 16 vCPUs, summing to 3.2 min.", "r²SCAN+rVV10+SOC single point with band energies, 2 runs (22 atoms, 24 k-points): 2.0 min (bands at 14 k-points) and 8.5 min (with a search for the band edges over many further k-points) on 16 vCPUs (AMD EPYC).", "Together these used 7.5 vCPU-hours."]}}